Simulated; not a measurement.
{"material": "Cu₂Al₃ with Au on 1 of 8 Cu sites and In on 6 of 12 Al sites", "family": "alloyed compounds of solder joints and wire bonds", "design": {"compound": "Cu2Al3", "pad_additive": "Au", "pad_percent": 10, "solder_additive": "In", "solder_percent": 50}, "formula": "Cu7AuAl6In6", "started_from": "a structure of the plain compound from a list of calculated crystals, which a learned potential may have relaxed", "space_group_of_that_start": "P-3m1", "method": "r²SCAN, at 0 K, with the cell and atoms relaxed and without spin–orbit coupling", "check_against_measurements": {"summary": "For plain compounds the change of volume passed its check against diffraction, where differences between two missed by 1.6 percentage points (root mean square, 106 crystals), or 2.1 for those of Fe and Co (19). So did an additive's effect on it in alloys without Fe or Co, missing by 0.8 in 10 series. The heat was compared with calorimetry on 52 crystals, and on 11 additions, whose effects it missed by 3.7 kJ for each mole of atoms, against a bar of 2.5, and the energy above rivals is unchecked.", "properties": {"change of volume": {"bar": "missed, with an error in an additive's effect of 1.01 percentage points in alloys with Fe or Co, the only ones that missed, against a bar of 1 and 1.7 for predicting no change", "least_change_taken_as_resolved": "2.2 percentage points"}, "heat of reaction": {"bar": "missed, with an error in a change of 11 kJ for each mole of atoms, against a bar of 8 and 27 for predicting no change", "least_change_taken_as_resolved": "11.1 kJ/mol of atoms"}}}, "warnings": "The compound is in the lowest of the ordered structures that were tried, which isn't always the one that is known, and it may form only when hot or under pressure. Most measured compounds of Cu, Ni, Fe and Co give out more heat than is calculated, so a positive heat needn't mean that one doesn't form. The rivals are the elements and a list of binary compounds, calculated in the same way, with no solid solutions or ternary compounds. Phonons aren't tested.", "volume_change_on_forming_from_the_solid_elements_percent": -1.7, "heat_of_formation_kJ_per_mole_of_atoms": -7.99, "energy_above_its_rivals_kJ_per_mole_of_atoms": 11.36, "rivals_lowest_mixture_by_shares_of_the_atoms": {"In": 0.2, "AuIn2": 0.15, "Cu9Al4": 0.13, "CuAl": 0.52}, "largest_move_of_an_atom_on_relaxing_angstrom": 0.41, "largest_strain_of_the_cells_shape_percent": 1.2, "passes_the_test_of_stability": false, "test_of_stability": "On relaxing, no atom moves by over 0.6 Å and the cell's shape strains by at most 12%. The crystal also lies at most 5 kJ for each mole of atoms above its rivals, or, if the compound without additives already lies above its own rivals, at most 5 kJ more than that.", "volume_cubic_angstrom_per_atom": 17.238, "density_g_per_cm3": 7.189, "structure_before_relaxing": {"cell_angstrom": [[6.8363, 0.0, 0.0], [-1.3186, 6.7079, 0.0], [-2.7588, -3.3539, 7.522]], "symbols": ["Al", "Al", "Al", "Au", "Cu", "Al", "Al", "Al", "Cu", "Cu", "In", "In", "In", "Cu", "Cu", "In", "In", "In", "Cu", "Cu"], "fractional_positions": [[0.0, 0.0, 0.0], [0.34294, 0.9904, 0.33333], [0.65706, 0.0096, 0.16667], [0.58825, 0.74508, 0.33333], [0.41175, 0.25492, 0.16667], [0.0, 0.0, 0.5], [0.34294, 0.9904, 0.83333], [0.65706, 0.0096, 0.66667], [0.58825, 0.74508, 0.83333], [0.41175, 0.25492, 0.66667], [0.5, 0.5, 0.0], [0.84294, 0.4904, 0.33333], [0.15706, 0.5096, 0.16667], [0.08825, 0.24508, 0.33333], [0.91175, 0.75492, 0.16667], [0.5, 0.5, 0.5], [0.84294, 0.4904, 0.83333], [0.15706, 0.5096, 0.66667], [0.08825, 0.24508, 0.83333], [0.91175, 0.75492, 0.66667]]}, "structure_after_relaxing": {"cell_angstrom": [[6.8106, -0.0299, 0.0622], [-1.3432, 6.7176, -0.0006], [-2.6659, -3.3311, 7.5122]], "symbols": ["Al", "Al", "Al", "Au", "Cu", "Al", "Al", "Al", "Cu", "Cu", "In", "In", "In", "Cu", "Cu", "In", "In", "In", "Cu", "Cu"], "fractional_positions": [[-0.00858, -0.00828, -0.00626], [0.33429, 1.00438, 0.34086], [0.64915, 0.00834, 0.1479], [0.61151, 0.81189, 0.35646], [0.38553, 0.20981, 0.14734], [0.02473, 0.00637, 0.50779], [0.33817, 0.98295, 0.83148], [0.66798, 0.01771, 0.68473], [0.59294, 0.7725, 0.83746], [0.41271, 0.22089, 0.66792], [0.5018, 0.49856, 1e-05], [0.82827, 0.47776, 0.32693], [0.16121, 0.51373, 0.1693], [0.06733, 0.21271, 0.31004], [0.92313, 0.78782, 0.18024], [0.49815, 0.48931, 0.49845], [0.84287, 0.49089, 0.83496], [0.1605, 0.50532, 0.66107], [0.08715, 0.21641, 0.82811], [0.92124, 0.78106, 0.67525]]}, "additives_sites": "One ordered arrangement, the lowest that the learned potential PET-MAD found on relaxing candidates. It also gave the starting volume.", "run_times": ["search of arrangements with the learned potential PET-MAD (20 atoms): 74 s on 16 vCPUs (Intel Xeon).", "r²SCAN relaxation of the cell, 2 runs (20 atoms): 590 to 3,524 s each on 16 vCPUs (AMD EPYC, Intel Xeon).", "r²SCAN bands in the DFT code (20 atoms): 268 s on 16 vCPUs (Intel Xeon)."]}